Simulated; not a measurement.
{"property": "core-level binding energies and their shifts (XPS)", "surface": "bare W(110)", "species": "GaEt3 (triethylgallium), after a reaction on the surface. It is split into C4H10Ga (bonded to the surface's W) and C2H5 (bonded to the surface's W). Within the adsorbate 1 Ga–C bond opened.", "structure_from": "r²SCAN+rVV10 in our DFT code relaxed it, after a search with a learned potential. That search was for the whole adsorbate and met this product on the way, so other products may lie lower, and the barrier to it wasn't calculated. In that functional it lies at -3.48 eV from the clean slab and the free adsorbate.", "series": ["Core levels of the products of the adsorption of compounds of Ga on bare W(110), changing the ligands", "Core levels of the products of the adsorption of GaEt3 on the close-packed faces of bare metals, changing the metal", "Core levels of the products of the adsorption of GaEt3 on the metals, nitrides and oxides that meet in selective deposition, changing the surface"], "slab": "The slab was cut from the bulk crystal, with 4 atomic layers. The lowest 2 are held at the bulk's places. Here its cell has 64 W, Ga, 6 C and 15 H in all, on 1.13 nm², which makes 0.88 of the added species per nm².", "definition": "A binding energy is the energy that takes one electron out of that atom's core shell, with the other electrons relaxed and the nuclei held, as in the main line of an X-ray photoelectron spectrum (XPS). It counts from the Fermi level. For a shift from a gas, the clean face's work function is added. A shift is this line less the other, so that a positive one is a higher binding energy. Its initial-state part is the change in the depth of the shell's Kohn–Sham level without a hole, and its final-state part is the rest, which is negative where the hole is better screened. Satellites, multiplets and vibrations are left out.", "method": "Plane-wave PAW DFT in VASP 6.6.1, in r²SCAN, RPBE and PBEsol, all on that one structure, with a cutoff of 450 eV, real-space projectors, Gaussian smearing of 0.15 eV, a Γ-centred 3×3 mesh, and the Coulomb kernel cut off across the vacuum. The PAW files are W_sv_GW, Ga_d, C and H. Each energy is the difference of two self-consistent total energies, with and without the hole (ΔSCF). The hole is spherical and has no spin, and the rest of the core is frozen. The runs have no spin. The electron goes to the Fermi level. Our own classical correction, for a charge and its mirror image with the calculated dipole, takes out the repulsion of the hole's periodic images. Charges are Bader's, from critic2, and count the hole's own. They're only a rough guide to a shift, since a hole makes its atom's basin swell, and the border between two atoms of one element moves easily. So a species' gain of Bader electrons overstates what the hole draws from the slab, most of all where its atom is bonded to the surface. A bond here is a distance within about 0.4 Å of the sum of two covalent radii.", "scale": "The calculation gives only differences, so each functional is made to match one measured line of each element, which no shift depends on: Ga 2p3/2 at 1116.4 eV from the Fermi level in gallium (as given by the X-Ray Data Booklet); C 1s at 290.84 eV in CH4 gas (as given by Wang and Chong, 2025); W 4f7/2 at 31.4 eV from the Fermi level in tungsten (as given by the X-Ray Data Booklet).", "known_errors": "Our lab check was on faces of metals, clean and with atoms or small molecules. r²SCAN missed 19 measured shifts of the substrate's own top atoms by 0.07 eV on average, or 20% of their mean size (RPBE by 0.06 eV and PBEsol by 0.06 eV), and by 0.1 at most, and had the right sign in 15 of the 15 of 0.2 eV or more. It missed 34 binding energies by 0.20 eV on average, or 0.05% (RPBE by 0.26 eV and PBEsol by 0.27 eV), and by 0.7 at most. In a change of those from one species or surface to another it missed by 0.29 eV, or 23% of the changes' mean size. That met our own marks. It had no case like this one, with such a species on this sort of substrate, so these values' errors may be larger. The scale of Ga is set in a metallic crystal, and carries over to other materials less well. On such scales r²SCAN's binding energies of gases were off from measurements by -0.1 to +0.1 eV for Sn, -1.2 to -0.3 eV for Ti, -1.1 to -0.3 eV for Cr, +0.3 to +0.4 eV for Fe and +0.2 to +0.9 eV for Co (at most 0.3%), and no other element was tested. A distance between such a line and another element's has that error too, and shifts between like compounds should be surer. On the molecules by which we chose the PAW files, r²SCAN's shifts differed on average from those of all-electron PySCF, whose whole core relaxes, by 0.04 eV for Ga (2%; 4 molecules; 0.29 eV in the final-state part alone), 0.05 eV for C (1%; 10 molecules; 0.03 eV in the final-state part alone) and 0.07 eV for W (1%; 4 molecules; 0.03 eV in the final-state part alone). In tests on Al, Cu or Ru, a line moved by 0.02 eV on average and 0.07 at most with the holes twice as far apart, at the same coverage (6 holes, in PBEsol); by 0.01 eV on average and 0.02 at most with a finer k-mesh (6 holes, in PBEsol); by 0.04 eV on average and 0.14 at most with a cutoff of 600 eV and exact projectors (6 holes, in r²SCAN). At the top of a tall species the holes' distance moved one by 0.11 eV. No thicker slab of a metal was tested. No shift of a surface species from a free molecule was checked against measurements, and such a one also has the error of the face's vacuum level. The lines are for this coverage, and include the field of the species in the other cells. In three PBEsol tests outside metals, a quarter of the coverage moved a line by 0.14 to 0.37 eV, or 14 to 27% of the species' change to the vacuum level. A line also depends on its structure: bonds 0.02 Å shorter moved one molecule's Hf 4f by 0.22 eV.", "not_calculated": "The lines of 1 further sort of atom in or beside the species.", "substrate": {"about": "Its own lines are of a hole in a supercell of 64 atoms of the bulk crystal, at the slab's calculated lattice. The scales' crystals have lattices of their own, so even a pure metal's line can differ a little from the one that sets its scale.", "binding_energy_eV": {"W 4f7/2": {"r²SCAN": 31.39, "RPBE": 31.39, "PBEsol": 31.39}}, "clean_face's_work_function_eV": {"r²SCAN": 4.92, "RPBE": 4.68, "PBEsol": 4.92}, "work_function_with_the_species_in_r²SCAN_eV": 3.95}, "lines": [{"line": "Ga 2p3/2", "atom": "Ga1", "which_is": "Ga in C4H10Ga, bonded to 2 C, and to 4 W of the surface", "atoms_like_it_with_itself": 1, "bond_lengths_ang": {"C": [1.99, 2.06], "surface W": [2.61, 2.61, 3.01, 3.02]}, "height_over_the_clean_face's_outermost_heavy_atom_ang": 2.1, "binding_energy_eV": {"r²SCAN": 1116.07, "RPBE": 1116.08, "PBEsol": 1116.06}, "shifts": [{"from": "free GaEt3's Ga bonded to 3 C", "eV": {"r²SCAN": -1.78, "RPBE": -1.84, "PBEsol": -1.68}, "initial-state_part_in_r²SCAN_eV": 1.36, "final-state_part_in_r²SCAN_eV": -3.14}], "in_r²SCAN": {"bader_charge_without_and_with_the_hole_e": [0.49, 0.39], "species'_gain_of_bader_electrons_with_the_hole": 1.02, "correction_for_the_hole's_images_already_included_eV": -0.01}}, {"line": "C 1s", "atom": "C2", "which_is": "C in C2H5, bonded to 2 H and C, and to 3 W of the surface", "atoms_like_it_with_itself": 1, "bond_lengths_ang": {"H": [1.14, 1.14], "C": [1.52], "surface W": [2.31, 2.34, 2.39]}, "height_over_the_clean_face's_outermost_heavy_atom_ang": 1.7, "binding_energy_eV": {"r²SCAN": 284.99, "RPBE": 285.03, "PBEsol": 285.11}, "shifts": [{"from": "free GaEt3's C bonded to 2 H, C and Ga", "eV": {"r²SCAN": 0.42, "RPBE": 0.27, "PBEsol": 0.42}, "initial-state_part_in_r²SCAN_eV": 3.36, "final-state_part_in_r²SCAN_eV": -2.94}], "in_r²SCAN": {"bader_charge_without_and_with_the_hole_e": [-0.55, -1.23], "species'_gain_of_bader_electrons_with_the_hole": 0.72, "correction_for_the_hole's_images_already_included_eV": 0.0}}, {"line": "C 1s", "atom": "C3", "which_is": "C in C2H5, bonded to 3 H and C, and to W of the surface", "atoms_like_it_with_itself": 1, "bond_lengths_ang": {"H": [1.09, 1.09, 1.15], "C": [1.52], "surface W": [2.51]}, "height_over_the_clean_face's_outermost_heavy_atom_ang": 2.6, "binding_energy_eV": {"r²SCAN": 285.3, "RPBE": 285.29, "PBEsol": 285.29}, "shifts": [{"from": "free GaEt3's C bonded to 3 H and C", "eV": {"r²SCAN": -0.11, "RPBE": -0.3, "PBEsol": -0.14}, "initial-state_part_in_r²SCAN_eV": 2.75, "final-state_part_in_r²SCAN_eV": -2.86}], "in_r²SCAN": {"bader_charge_without_and_with_the_hole_e": [-0.05, -1.1], "species'_gain_of_bader_electrons_with_the_hole": 0.62, "correction_for_the_hole's_images_already_included_eV": -0.01}}, {"line": "C 1s", "atom": "C4", "which_is": "C in C4H10Ga, bonded to 2 H, C and Ga, and to W of the surface", "atoms_like_it_with_itself": 1, "bond_lengths_ang": {"H": [1.1, 1.11], "C": [1.52], "Ga": [2.06], "surface W": [2.64]}, "height_over_the_clean_face's_outermost_heavy_atom_ang": 2.7, "binding_energy_eV": {"r²SCAN": 283.6, "RPBE": 283.68, "PBEsol": 283.76}, "shifts": [{"from": "free GaEt3's C bonded to 2 H, C and Ga", "eV": {"r²SCAN": -0.97, "RPBE": -1.08, "PBEsol": -0.93}, "initial-state_part_in_r²SCAN_eV": 1.77, "final-state_part_in_r²SCAN_eV": -2.74}], "in_r²SCAN": {"bader_charge_without_and_with_the_hole_e": [-0.42, -1.18], "species'_gain_of_bader_electrons_with_the_hole": 0.65, "correction_for_the_hole's_images_already_included_eV": -0.02}}, {"line": "C 1s", "atom": "C5", "which_is": "C in C4H10Ga, bonded to 2 H, C and Ga", "atoms_like_it_with_itself": 1, "bond_lengths_ang": {"H": [1.09, 1.1], "C": [1.53], "Ga": [1.99]}, "height_over_the_clean_face's_outermost_heavy_atom_ang": 3.7, "binding_energy_eV": {"r²SCAN": 283.62, "RPBE": 283.69, "PBEsol": 283.75}, "shifts": [{"from": "free GaEt3's C bonded to 2 H, C and Ga", "eV": {"r²SCAN": -0.95, "RPBE": -1.07, "PBEsol": -0.94}, "initial-state_part_in_r²SCAN_eV": 1.26, "final-state_part_in_r²SCAN_eV": -2.21}], "in_r²SCAN": {"bader_charge_without_and_with_the_hole_e": [-0.3, -1.15], "species'_gain_of_bader_electrons_with_the_hole": 0.69, "correction_for_the_hole's_images_already_included_eV": -0.06}}, {"line": "C 1s", "atom": "C6", "which_is": "C in C4H10Ga, bonded to 3 H and C", "atoms_like_it_with_itself": 1, "bond_lengths_ang": {"H": [1.09, 1.09, 1.09], "C": [1.53]}, "height_over_the_clean_face's_outermost_heavy_atom_ang": 4.2, "doubt": "The hole draws much of an electron from the slab, although it lies over 4 Å above the surface. That state may be weak in a spectrum, whose main line would then lie higher.", "binding_energy_eV": {"r²SCAN": 284.64, "RPBE": 284.71, "PBEsol": 284.65}, "shifts": [{"from": "free GaEt3's C bonded to 3 H and C", "eV": {"r²SCAN": -0.77, "RPBE": -0.88, "PBEsol": -0.77}, "initial-state_part_in_r²SCAN_eV": 0.99, "final-state_part_in_r²SCAN_eV": -1.76}], "in_r²SCAN": {"bader_charge_without_and_with_the_hole_e": [0.01, -1.1], "species'_gain_of_bader_electrons_with_the_hole": 0.58, "correction_for_the_hole's_images_already_included_eV": -0.14}}, {"line": "C 1s", "atom": "C7", "which_is": "C in C4H10Ga, bonded to 3 H and C", "atoms_like_it_with_itself": 1, "bond_lengths_ang": {"H": [1.09, 1.09, 1.1], "C": [1.52]}, "height_over_the_clean_face's_outermost_heavy_atom_ang": 3.5, "binding_energy_eV": {"r²SCAN": 284.63, "RPBE": 284.66, "PBEsol": 284.61}, "shifts": [{"from": "free GaEt3's C bonded to 3 H and C", "eV": {"r²SCAN": -0.77, "RPBE": -0.93, "PBEsol": -0.81}, "initial-state_part_in_r²SCAN_eV": 1.35, "final-state_part_in_r²SCAN_eV": -2.12}], "in_r²SCAN": {"bader_charge_without_and_with_the_hole_e": [-0.01, -1.08], "species'_gain_of_bader_electrons_with_the_hole": 0.59, "correction_for_the_hole's_images_already_included_eV": -0.06}}, {"line": "W 4f7/2", "atom": "W8", "which_is": "surface W bonded to H and 10 W, and to 2 C of the species", "atoms_like_it_with_itself": 1, "bond_lengths_ang": {"H": [2.02], "W": "2.74 to 3.19", "species C": [2.34, 2.51]}, "height_over_the_clean_face's_outermost_heavy_atom_ang": 0.1, "binding_energy_eV": {"r²SCAN": 31.41, "RPBE": 31.4, "PBEsol": 31.41}, "shifts": [{"from": "the substrate's own line", "eV": {"r²SCAN": 0.02, "RPBE": 0.01, "PBEsol": 0.02}, "initial-state_part_in_r²SCAN_eV": 0.15, "final-state_part_in_r²SCAN_eV": -0.13}], "in_r²SCAN": {"bader_charge_without_and_with_the_hole_e": [0.21, -0.36], "correction_for_the_hole's_images_already_included_eV": 0.0}}, {"line": "W 4f7/2", "atom": "W9", "which_is": "surface W bonded to H and 10 W, and to C and Ga of the species", "atoms_like_it_with_itself": 1, "bond_lengths_ang": {"H": [2.07], "W": "2.69 to 3.20", "species C": [2.31], "species Ga": [3.01]}, "height_over_the_clean_face's_outermost_heavy_atom_ang": 0.0, "binding_energy_eV": {"r²SCAN": 31.28, "RPBE": 31.29, "PBEsol": 31.29}, "shifts": [{"from": "the substrate's own line", "eV": {"r²SCAN": -0.11, "RPBE": -0.11, "PBEsol": -0.1}, "initial-state_part_in_r²SCAN_eV": 0.02, "final-state_part_in_r²SCAN_eV": -0.13}], "in_r²SCAN": {"bader_charge_without_and_with_the_hole_e": [0.22, -0.38], "correction_for_the_hole's_images_already_included_eV": 0.0}}, {"line": "W 4f7/2", "atom": "W10", "which_is": "surface W bonded to 10 W, and to Ga and C of the species", "atoms_like_it_with_itself": 1, "bond_lengths_ang": {"W": "2.71 to 3.28", "species Ga": [2.61], "species C": [2.64]}, "height_over_the_clean_face's_outermost_heavy_atom_ang": 0.1, "binding_energy_eV": {"r²SCAN": 31.35, "RPBE": 31.34, "PBEsol": 31.35}, "shifts": [{"from": "the substrate's own line", "eV": {"r²SCAN": -0.04, "RPBE": -0.05, "PBEsol": -0.04}, "initial-state_part_in_r²SCAN_eV": 0.1, "final-state_part_in_r²SCAN_eV": -0.14}], "in_r²SCAN": {"bader_charge_without_and_with_the_hole_e": [0.13, -0.46], "correction_for_the_hole's_images_already_included_eV": 0.0}}, {"line": "W 4f7/2", "atom": "W11", "which_is": "surface W bonded to H and 10 W, and to C of the species", "atoms_like_it_with_itself": 1, "bond_lengths_ang": {"H": [2.07], "W": "2.69 to 3.17", "species C": [2.39]}, "height_over_the_clean_face's_outermost_heavy_atom_ang": 0.0, "binding_energy_eV": {"r²SCAN": 31.27, "RPBE": 31.27, "PBEsol": 31.27}, "shifts": [{"from": "the substrate's own line", "eV": {"r²SCAN": -0.12, "RPBE": -0.12, "PBEsol": -0.12}, "initial-state_part_in_r²SCAN_eV": 0.03, "final-state_part_in_r²SCAN_eV": -0.15}], "in_r²SCAN": {"bader_charge_without_and_with_the_hole_e": [0.11, -0.47], "correction_for_the_hole's_images_already_included_eV": 0.0}}], "agreement_of_the_functionals": {"shifts_whose_sign_they_agree_on": 8, "shifts_whose_sign_they_disagree_on": 0, "other_shifts_within_0.1_eV_of_zero_in_one_or_more": 3, "their_mean_span": "0.10 eV, or 18% of the shifts' mean size"}, "clean_face's_top_atoms'_binding_energies_in_r²SCAN_eV": ["W bonded to 10 W, 0.0 Å deep: 31.16", "W bonded to 14 W, 2.2 Å deep: 31.40"], "structure": {"about": "In Å, with z along the outward normal. The atoms with lines are numbered, and the rest of the species and the slab's nearest atoms follow.", "cell_ang": [[10.951, 0.0, 0.0], [-3.65, 10.325, 0.0], [0.0, 0.0, 22.0]], "atoms": ["Ga1 0.00 0.00 0.00", "C2 3.17 -2.13 -0.39", "C3 3.07 -3.38 0.48", "C4 1.07 1.63 0.65", "C5 -0.71 -0.94 1.60", "C6 -2.01 -0.30 2.08", "C7 2.32 1.23 1.43", "W8 2.80 -3.80 -1.99", "W9 1.84 -1.22 -2.05", "W10 1.03 1.37 -1.97", "W11 4.64 -1.27 -2.06", "H -2.38 -0.78 2.99", "H -1.87 0.77 2.31", "H -2.79 -0.36 1.32", "H -0.87 -1.99 1.35", "H 0.07 -0.89 2.36", "H 3.15 1.00 0.75", "H 2.65 2.02 2.10", "H 2.15 0.33 2.04", "H 0.28 2.02 1.30", "H 1.31 2.50 0.01", "H 2.18 -3.36 1.10", "H 3.00 -4.39 -0.07", "H 3.97 -3.53 1.08", "H 4.13 -1.58 -0.08", "H 2.35 -1.42 -0.05", "W -0.88 -1.30 -2.09", "W 1.00 -2.54 -4.24", "W 3.72 -2.53 -4.25", "W 2.81 0.05 -4.24", "W 7.35 -1.26 -2.09", "W 3.75 1.35 -2.12", "W 5.56 0.05 -4.27", "W 0.06 -3.85 -2.10", "W 3.73 -6.38 -2.13", "W 1.90 2.62 -4.27", "W 5.62 -3.86 -2.11", "W 1.90 -5.12 -4.26", "W -1.76 1.32 -2.07", "W 0.08 0.05 -4.25", "W 2.83 3.93 -2.11", "W 6.46 -2.54 -4.25", "W 6.47 1.32 -2.09", "W 1.00 -6.42 -2.10", "W -0.83 2.62 -4.24", "W 4.63 -5.11 -4.25"]}, "run_times": ["the ground state of a slab in VASP, in PBEsol and then RPBE and then r²SCAN (86 atoms): 4,103 s on 16 vCPUs (AMD EPYC).", "a core hole of a slab in VASP, in PBEsol and then RPBE and then r²SCAN, 11 runs (86 atoms): 3,774 to 10,135 s each on 16 vCPUs (AMD EPYC, Intel Xeon)."]}